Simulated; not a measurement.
{"material": "amorphous Ga₀.₇Ba₀.₃O₁.₃₅ on Si", "family": "amorphous insulators on silicon, germanium and other cubic channels", "design": {"channel": "Si", "host": "Ga", "guest": "Ba", "share": 0.3, "nitrogen": 0}, "what": "one periodic stack of amorphous Ga₀.₇Ba₀.₃O₁.₃₅ and Si(001), with two interfaces", "formula": "Ba16Ga38O89Si88", "method": "A stack is periodic, with two abrupt interfaces on Si(001), and has no native oxide, interlayer, hydrogen or fixed charge. The insulator has just enough extra anions to take the electrons of the faces' cut bonds. The insulator was melted and quenched between the faces by the learned potential PET-MAD, with every mass set to 25 u, under restraints that keep the channel whole, its back bonds free of anions, the anions apart and the film unpolarised. Then r²SCAN relaxed it for up to about eight steps at one k-point, with the channel's inner planes held, and lined up the two sides by the potentials at their atoms. The insulator's edges are medians over 6 cells of the glass alone, which PET-MAD quenched and r²SCAN relaxed. They are from PBE0 with 1/ε∞ of exact exchange, in one snapshot of PET-MAD's zero-point and 300 K vibrations. The channel's edges are HSE06's at r²SCAN's lattice, with the valence edge raised as spin–orbit coupling raises r²SCAN's. The code is our DFT code, but for the channel's lattice and spin–orbit shift and the glass's ε∞, which are VASP's.", "check_against_measurements": {"summary": "This method failed its check, against internal photoemission from one group on 12 channels and photoemission from seven groups on silicon. Between channels, a change in the insulator's conduction edge over the channel's valence edge was 0.68 eV off (root mean square), where 0.5 was allowed and predicting no change gives 0.70. A change of insulator was 0.69 eV off for electrons, against 0.64, and 0.87 for holes, against 0.92. Without silica, both were about twice as far off as predicting no change. Against internal photoemission, the conduction edges of insulators other than silica lay 0.5 eV too low on silicon, on average, and 0.5 eV too high on germanium. Barriers for holes were 0.7 eV too high on average, and Al₂O₃'s and HfO₂'s on silicon 0.9 to 2.3 eV too high. Nine of the alloy channels weren't compared, SiGe among them. The channel's gap, which the barrier for electrons subtracts, is unchecked, as are the density, the permittivity and the bonds.", "properties": {}}, "caveats": ["The potential feels no long-range field, and it sets where the ions near the interface end up, and so the interface's dipole. Melting eight pairs again in r²SCAN moved their mean barriers by up to 0.7 eV, and the standard errors leave that out.", "A stack has a gap if r²SCAN gives it over 0.3 eV at its one k-point. The others are averaged in, and the mean is unsound if they are the majority.", "By our own rule, a cell is partly crystallised if its cations' strongest Bragg peak is over half a perfect crystal's. Glassy ones have 0.15 to 0.4 of it, and some lie between.", "The hybrid's gaps of these glasses can miss those of real films by about 2 eV either way. Silica's is 9.9 eV against a measured 8.9 (Afanas'ev and Stesmans, 2000)."], "this_stack": {"electron_barrier_ev": -0.298, "hole_barrier_ev": 4.245, "r2scan_gap_at_one_k_point_ev": 0.064}, "mean_of_all_stacks": {"electron_barrier_ev": 0.167, "hole_barrier_ev": 3.78, "percent_with_a_gap": 60.0}, "partly_crystallised": false, "strongest_bragg_peak_of_the_cations": 0.19, "mean_atom_of_the_channel_faces": {"bonds_to_insulator_anions": 2.062, "bonds_to_insulator_cations": 0.0, "bonds_along_the_face": 0.0, "share_with_under_four_bonds": 0.0}, "largest_force_left_ev_angstrom": 0.19, "quench_ps": 13.8, "structure_from_learned_potential": {"lattice_angstrom": [[10.88, 0.0, 0.0], [0.0, 10.88, 0.0], [0.0, 0.0, 35.175]], "sites_fractional": [["Si", 0.9896, 0.9758, 0.3879], ["Si", 0.262, 0.2656, 0.3874], ["Si", 0.9725, 0.4756, 0.3867], ["Si", 0.2611, 0.7663, 0.3912], ["Si", 0.4798, 0.9728, 0.3922], ["Si", 0.757, 0.264, 0.3847], ["Si", 0.4727, 0.473, 0.3909], ["Si", 0.7657, 0.7734, 0.3902], ["Si", 0.1225, 0.3751, 0.3488], ["Si", 0.3744, 0.1194, 0.3512], ["Si", 0.1286, 0.8714, 0.3485], ["Si", 0.3693, 0.6209, 0.3515], ["Si", 0.6156, 0.3752, 0.3482], ["Si", 0.8749, 0.12, 0.3495], ["Si", 0.6221, 0.8746, 0.35], ["Si", 0.8692, 0.6258, 0.35], ["Si", 0.9994, 0.2468, 0.3101], ["Si", 0.2498, 0.0003, 0.3101], ["Si", 0.9988, 0.7474, 0.3103], ["Si", 0.2478, 0.5008, 0.3101], ["Si", 0.4967, 0.2448, 0.3101], ["Si", 0.7476, 0.9983, 0.3102], ["Si", 0.498, 0.7452, 0.3113], ["Si", 0.7454, 0.5004, 0.3102], ["Si", 0.125, 0.125, 0.2706], ["Si", 0.375, 0.375, 0.2706], ["Si", 0.125, 0.625, 0.2706], ["Si", 0.375, 0.875, 0.2706], ["Si", 0.625, 0.125, 0.2706], ["Si", 0.875, 0.375, 0.2706], ["Si", 0.625, 0.625, 0.2706], ["Si", 0.875, 0.875, 0.2706], ["Si", 0.0, 0.0, 0.232], ["Si", 0.25, 0.25, 0.232], ["Si", 0.0, 0.5, 0.232], ["Si", 0.25, 0.75, 0.232], ["Si", 0.5, 0.0, 0.232], ["Si", 0.75, 0.25, 0.232], ["Si", 0.5, 0.5, 0.232], ["Si", 0.75, 0.75, 0.232], ["Si", 0.125, 0.375, 0.1933], ["Si", 0.375, 0.125, 0.1933], ["Si", 0.125, 0.875, 0.1933], ["Si", 0.375, 0.625, 0.1933], ["Si", 0.625, 0.375, 0.1933], ["Si", 0.875, 0.125, 0.1933], ["Si", 0.625, 0.875, 0.1933], ["Si", 0.875, 0.625, 0.1933], ["Si", 0.0, 0.25, 0.1547], ["Si", 0.25, 0.0, 0.1547], ["Si", 0.0, 0.75, 0.1547], ["Si", 0.25, 0.5, 0.1547], ["Si", 0.5, 0.25, 0.1547], ["Si", 0.75, 0.0, 0.1547], ["Si", 0.5, 0.75, 0.1547], ["Si", 0.75, 0.5, 0.1547], ["Si", 0.125, 0.125, 0.116], ["Si", 0.375, 0.375, 0.116], ["Si", 0.125, 0.625, 0.116], ["Si", 0.375, 0.875, 0.116], ["Si", 0.625, 0.125, 0.116], ["Si", 0.875, 0.375, 0.116], ["Si", 0.625, 0.625, 0.116], ["Si", 0.875, 0.875, 0.116], ["Si", 0.9998, 0.002, 0.0764], ["Si", 0.2536, 0.2484, 0.0793], ["Si", 0.0012, 0.5025, 0.0766], ["Si", 0.2513, 0.7504, 0.0762], ["Si", 0.4997, 0.0008, 0.0765], ["Si", 0.7521, 0.2471, 0.0763], ["Si", 0.5036, 0.5002, 0.0773], ["Si", 0.7504, 0.7466, 0.0758], ["Si", 0.1315, 0.3723, 0.0418], ["Si", 0.3809, 0.1356, 0.0387], ["Si", 0.1355, 0.886, 0.0375], ["Si", 0.3805, 0.6251, 0.0388], ["Si", 0.6321, 0.3792, 0.0382], ["Si", 0.8831, 0.1319, 0.0359], ["Si", 0.6211, 0.8728, 0.0379], ["Si", 0.8812, 0.6261, 0.0349], ["Si", 0.0142, 0.2706, 0.9964], ["Si", 0.2264, 0.0498, 0.0011], ["Si", 0.9964, 0.7778, 0.9996], ["Si", 0.2779, 0.4701, 0.0045], ["Si", 0.4946, 0.2729, 0.999], ["Si", 0.7731, 0.9776, 0.0029], ["Si", 0.5035, 0.7418, 0.9965], ["Si", 0.7816, 0.4676, 0.9971], ["O", 0.9629, 0.5006, 0.9029], ["O", 0.9782, 0.0219, 0.5583], ["O", 0.5938, 0.2222, 0.6129], ["O", 0.7681, 0.3669, 0.8658], ["O", 0.0015, 0.5168, 0.4294], ["Ga", 0.5488, 0.8775, 0.7784], ["O", 0.3909, 0.5818, 0.7626], ["O", 0.05, 0.3224, 0.9525], ["O", 0.389, 0.5267, 0.8453], ["O", 0.7597, 0.3775, 0.5826], ["O", 0.5976, 0.6543, 0.9741], ["Ga", 0.5927, 0.9525, 0.8652], ["Ga", 0.9559, 0.1753, 0.7433], ["O", 0.9009, 0.8146, 0.6009], ["O", 0.935, 0.2839, 0.6433], ["Ga", 0.3464, 0.8277, 0.6244], ["O", 0.4875, 0.9738, 0.8189], ["Ga", 0.965, 0.5941, 0.858], ["Ga", 0.3527, 0.9078, 0.9314], ["Ga", 0.9541, 0.1747, 0.5367], ["O", 0.5579, 0.2266, 0.9595], ["O", 0.7441, 0.9122, 0.8322], ["O", 0.962, 0.1603, 0.8533], ["O", 0.0364, 0.7398, 0.9564], ["Ga", 0.0569, 0.8656, 0.6215], ["Ga", 0.1207, 0.4581, 0.9272], ["Ga", 0.2244, 0.5047, 0.8566], ["Ba", 0.7879, 0.8822, 0.6883], ["O", 0.2465, 0.0764, 0.4958], ["O", 0.8665, 0.3676, 0.3927], ["O", 0.724, 0.6676, 0.6531], ["O", 0.591, 0.0305, 0.6788], ["Ga", 0.5641, 0.6103, 0.6512], ["Ba", 0.4272, 0.2117, 0.4716], ["O", 0.1226, 0.1886, 0.7705], ["O", 0.0339, 0.0076, 0.431], ["O", 0.9457, 0.5418, 0.6046], ["Ga", 0.7919, 0.197, 0.8619], ["O", 0.4328, 0.9663, 0.8886], ["O", 0.6894, 0.9823, 0.597], ["Ga", 0.8346, 0.3891, 0.9142], ["Ba", 0.9804, 0.711, 0.462], ["O", 0.6861, 0.6374, 0.5751], ["O", 0.0924, 0.0291, 0.6317], ["O", 0.1941, 0.6895, 0.7304], ["O", 0.7232, 0.7473, 0.433], ["O", 0.9354, 0.0436, 0.7802], ["O", 0.3774, 0.8623, 0.4008], ["O", 0.4548, 0.612, 0.528], ["Ga", 0.598, 0.9711, 0.5482], ["O", 0.7871, 0.1864, 0.5288], ["Ga", 0.4541, 0.4457, 0.5386], ["Ba", 0.77, 0.022, 0.46], ["Ga", 0.8382, 0.9373, 0.5679], ["O", 0.1395, 0.9368, 0.7373], ["O", 0.7544, 0.4828, 0.9508], ["Ba", 0.1285, 0.1452, 0.9093], ["O", 0.9095, 0.0989, 0.6988], ["O", 0.2001, 0.8001, 0.6013], ["Ba", 0.0894, 0.8025, 0.7992], ["O", 0.9895, 0.7541, 0.8737], ["Ga", 0.5248, 0.6999, 0.5669], ["Ga", 0.7072, 0.745, 0.8368], ["Ga", 0.4187, 0.6475, 0.8103], ["O", 0.7202, 0.1787, 0.811], ["O", 0.2034, 0.7245, 0.4305], ["Ga", 0.1133, 0.7513, 0.9093], ["Ga", 0.0585, 0.1075, 0.8146], ["Ba", 0.4906, 0.1941, 0.7781], ["O", 0.2202, 0.524, 0.9656], ["O", 0.3137, 0.8351, 0.6788], ["O", 0.4434, 0.8648, 0.7375], ["O", 0.4684, 0.7082, 0.6183], ["O", 0.5344, 0.0078, 0.4332], ["Ga", 0.5706, 0.0575, 0.6266], ["Ga", 0.4797, 0.3486, 0.6234], ["Ga", 0.4777, 0.4717, 0.7209], ["Ga", 0.772, 0.0268, 0.7947], ["O", 0.7109, 0.0007, 0.9612], ["O", 0.4101, 0.7892, 0.9622], ["Ba", 0.8471, 0.3684, 0.4694], ["O", 0.357, 0.1079, 0.7148], ["O", 0.5223, 0.525, 0.43], ["Ga", 0.366, 0.7124, 0.7263], ["Ba", 0.2548, 0.1044, 0.5658], ["O", 0.5772, 0.7216, 0.8011], ["Ba", 0.7371, 0.2932, 0.6827], ["O", 0.2192, 0.8775, 0.8996], ["O", 0.4803, 0.8556, 0.5525], ["O", 0.1415, 0.2044, 0.6943], ["O", 0.6112, 0.3888, 0.5269], ["O", 0.3375, 0.264, 0.6345], ["Ga", 0.1935, 0.0891, 0.732], ["Ga", 0.3277, 0.9234, 0.8474], ["Ga", 0.0178, 0.1473, 0.6589], ["O", 0.9942, 0.1851, 0.4859], ["Ga", 0.1272, 0.113, 0.4625], ["O", 0.336, 0.3736, 0.7179], ["O", 0.1121, 0.1403, 0.9896], ["O", 0.1924, 0.0179, 0.8309], ["O", 0.2909, 0.0312, 0.9596], ["Ba", 0.1876, 0.4948, 0.5708], ["O", 0.6223, 0.7848, 0.8807], ["O", 0.71, 0.2215, 0.4259], ["O", 0.2054, 0.3704, 0.8884], ["O", 0.0305, 0.3006, 0.5654], ["O", 0.1954, 0.607, 0.8991], ["O", 0.2098, 0.2101, 0.4266], ["Ga", 0.8229, 0.6574, 0.6097], ["Ba", 0.4928, 0.7269, 0.462], ["Ga", 0.6598, 0.2456, 0.5576], ["O", 0.8221, 0.6259, 0.8301], ["O", 0.8876, 0.3639, 0.9997], ["O", 0.8521, 0.5512, 0.5126], ["O", 0.323, 0.3506, 0.5287], ["O", 0.0191, 0.8021, 0.6698], ["O", 0.5911, 0.3765, 0.7451], ["O", 0.4138, 0.9853, 0.6311], ["Ba", 0.7826, 0.7336, 0.9342], ["O", 0.5384, 0.1268, 0.5412], ["Ba", 0.7604, 0.4227, 0.7944], ["O", 0.091, 0.5423, 0.8241], ["Ga", 0.9203, 0.373, 0.5991], ["O", 0.312, 0.7764, 0.8213], ["Ga", 0.7372, 0.5029, 0.5452], ["Ba", 0.1347, 0.455, 0.7482], ["Ga", 0.3041, 0.2524, 0.6835], ["Ga", 0.1505, 0.8203, 0.6996], ["O", 0.3896, 0.3782, 0.9867], ["O", 0.6635, 0.0953, 0.8845], ["Ga", 0.4328, 0.9683, 0.6905], ["O", 0.4423, 0.4698, 0.5911], ["O", 0.8781, 0.8721, 0.9917], ["O", 0.909, 0.3329, 0.7455], ["O", 0.7397, 0.9083, 0.5261], ["Ba", 0.439, 0.5495, 0.9247], ["O", 0.5506, 0.4395, 0.6634], ["O", 0.8815, 0.8724, 0.3989], ["O", 0.4867, 0.6306, 0.6986], ["O", 0.8272, 0.2203, 0.922], ["O", 0.3731, 0.3607, 0.4011], ["Ga", 0.6819, 0.1429, 0.9357], ["O", 0.6772, 0.9617, 0.7565]]}, "structure_after_r2scan": {"lattice_angstrom": [[10.88, 0.0, 0.0], [0.0, 10.88, 0.0], [0.0, 0.0, 35.175]], "sites_fractional": [["Si", 0.9856, 0.9792, 0.3874], ["Si", 0.2621, 0.2683, 0.386], ["Si", 0.9705, 0.4758, 0.3862], ["Si", 0.2629, 0.7659, 0.3896], ["Si", 0.4802, 0.9742, 0.3914], ["Si", 0.7597, 0.2598, 0.3821], ["Si", 0.4829, 0.4651, 0.3901], ["Si", 0.7679, 0.7706, 0.3883], ["Si", 0.1227, 0.3781, 0.3486], ["Si", 0.3739, 0.1204, 0.3509], ["Si", 0.1274, 0.8733, 0.3488], ["Si", 0.3744, 0.6189, 0.3523], ["Si", 0.6186, 0.3714, 0.3462], ["Si", 0.8772, 0.1188, 0.3477], ["Si", 0.6224, 0.8749, 0.3498], ["Si", 0.8707, 0.6256, 0.3486], ["Si", 0.0011, 0.2485, 0.3097], ["Si", 0.2499, 0.0003, 0.31], ["Si", 0.9997, 0.7487, 0.31], ["Si", 0.2501, 0.5018, 0.3103], ["Si", 0.4956, 0.2436, 0.3094], ["Si", 0.7477, 0.9974, 0.3097], ["Si", 0.4983, 0.7451, 0.3112], ["Si", 0.7463, 0.5001, 0.3094], ["Si", 0.125, 0.125, 0.2706], ["Si", 0.375, 0.375, 0.2706], ["Si", 0.125, 0.625, 0.2706], ["Si", 0.375, 0.875, 0.2706], ["Si", 0.625, 0.125, 0.2706], ["Si", 0.875, 0.375, 0.2706], ["Si", 0.625, 0.625, 0.2706], ["Si", 0.875, 0.875, 0.2706], ["Si", 0.0, 0.0, 0.232], ["Si", 0.25, 0.25, 0.232], ["Si", 0.0, 0.5, 0.232], ["Si", 0.25, 0.75, 0.232], ["Si", 0.5, 0.0, 0.232], ["Si", 0.75, 0.25, 0.232], ["Si", 0.5, 0.5, 0.232], ["Si", 0.75, 0.75, 0.232], ["Si", 0.125, 0.375, 0.1933], ["Si", 0.375, 0.125, 0.1933], ["Si", 0.125, 0.875, 0.1933], ["Si", 0.375, 0.625, 0.1933], ["Si", 0.625, 0.375, 0.1933], ["Si", 0.875, 0.125, 0.1933], ["Si", 0.625, 0.875, 0.1933], ["Si", 0.875, 0.625, 0.1933], ["Si", 0.0, 0.25, 0.1547], ["Si", 0.25, 0.0, 0.1547], ["Si", 0.0, 0.75, 0.1547], ["Si", 0.25, 0.5, 0.1547], ["Si", 0.5, 0.25, 0.1547], ["Si", 0.75, 0.0, 0.1547], ["Si", 0.5, 0.75, 0.1547], ["Si", 0.75, 0.5, 0.1547], ["Si", 0.125, 0.125, 0.116], ["Si", 0.375, 0.375, 0.116], ["Si", 0.125, 0.625, 0.116], ["Si", 0.375, 0.875, 0.116], ["Si", 0.625, 0.125, 0.116], ["Si", 0.875, 0.375, 0.116], ["Si", 0.625, 0.625, 0.116], ["Si", 0.875, 0.875, 0.116], ["Si", 0.9985, 0.0022, 0.0766], ["Si", 0.2526, 0.249, 0.0791], ["Si", 0.0, 0.5036, 0.0766], ["Si", 0.2502, 0.7521, 0.0762], ["Si", 0.4993, 0.0005, 0.0766], ["Si", 0.7509, 0.248, 0.0762], ["Si", 0.5014, 0.5014, 0.0776], ["Si", 0.7507, 0.7464, 0.076], ["Si", 0.1276, 0.372, 0.0418], ["Si", 0.3799, 0.1347, 0.0385], ["Si", 0.134, 0.8882, 0.0372], ["Si", 0.3779, 0.6259, 0.0387], ["Si", 0.6288, 0.3806, 0.0385], ["Si", 0.8807, 0.1304, 0.0358], ["Si", 0.6215, 0.8722, 0.0383], ["Si", 0.8815, 0.6282, 0.0344], ["Si", 0.0064, 0.2698, 0.9974], ["Si", 0.2227, 0.0532, 0.0013], ["Si", 0.9961, 0.781, 0.9993], ["Si", 0.2749, 0.4698, 0.0056], ["Si", 0.4919, 0.2737, 0.9995], ["Si", 0.771, 0.9763, 0.003], ["Si", 0.5053, 0.7403, 0.9977], ["Si", 0.7784, 0.4697, 0.9983], ["O", 0.9664, 0.5086, 0.9041], ["O", 0.9577, 0.0314, 0.5512], ["O", 0.5798, 0.2346, 0.6102], ["O", 0.7852, 0.3682, 0.8688], ["O", 0.9911, 0.5202, 0.4292], ["Ga", 0.5457, 0.875, 0.7796], ["O", 0.3837, 0.5897, 0.7647], ["O", 0.0273, 0.3274, 0.9509], ["O", 0.3904, 0.5218, 0.8455], ["O", 0.7565, 0.3793, 0.5832], ["O", 0.5984, 0.6513, 0.9747], ["Ga", 0.5911, 0.9505, 0.8669], ["Ga", 0.9447, 0.1821, 0.7467], ["O", 0.8919, 0.8283, 0.6001], ["O", 0.9315, 0.3042, 0.6464], ["Ga", 0.3513, 0.8406, 0.6202], ["O", 0.487, 0.9706, 0.82], ["Ga", 0.9662, 0.5936, 0.8583], ["Ga", 0.3541, 0.9069, 0.9328], ["Ga", 0.9325, 0.1904, 0.5323], ["O", 0.5521, 0.2295, 0.959], ["O", 0.7438, 0.9108, 0.8337], ["O", 0.9599, 0.1521, 0.8548], ["O", 0.038, 0.7443, 0.9557], ["Ga", 0.0458, 0.8795, 0.6219], ["Ga", 0.1196, 0.4589, 0.928], ["Ga", 0.2259, 0.5032, 0.8579], ["Ba", 0.7816, 0.9019, 0.6897], ["O", 0.2142, 0.1007, 0.498], ["O", 0.8656, 0.3664, 0.3912], ["O", 0.7168, 0.688, 0.655], ["O", 0.5859, 0.0524, 0.6813], ["Ga", 0.5605, 0.6192, 0.653], ["Ba", 0.4109, 0.2129, 0.4704], ["O", 0.1139, 0.1905, 0.7715], ["O", 0.0228, 0.0169, 0.4311], ["O", 0.9331, 0.5523, 0.6059], ["Ga", 0.793, 0.1971, 0.8652], ["O", 0.4333, 0.9661, 0.8899], ["O", 0.6804, 0.0008, 0.5983], ["Ga", 0.8518, 0.3828, 0.9192], ["Ba", 0.9888, 0.7214, 0.4577], ["O", 0.6847, 0.647, 0.5767], ["O", 0.0564, 0.0472, 0.6289], ["O", 0.1903, 0.6905, 0.7294], ["O", 0.7298, 0.7329, 0.4312], ["O", 0.931, 0.0434, 0.781], ["O", 0.3774, 0.8636, 0.3993], ["O", 0.4726, 0.6367, 0.5262], ["Ga", 0.5777, 0.9856, 0.5516], ["O", 0.7653, 0.1931, 0.5262], ["Ga", 0.448, 0.4694, 0.5326], ["Ba", 0.7615, 0.0303, 0.4605], ["Ga", 0.8222, 0.9483, 0.567], ["O", 0.1333, 0.9386, 0.7363], ["O", 0.7578, 0.4821, 0.9514], ["Ba", 0.1248, 0.1449, 0.9111], ["O", 0.8997, 0.1137, 0.7008], ["O", 0.1964, 0.8446, 0.5998], ["Ba", 0.0921, 0.7997, 0.7993], ["O", 0.9978, 0.7543, 0.8718], ["Ga", 0.5261, 0.7142, 0.5685], ["Ga", 0.7086, 0.744, 0.8378], ["Ga", 0.4193, 0.6486, 0.8129], ["O", 0.7208, 0.1802, 0.8129], ["O", 0.2073, 0.7238, 0.4296], ["Ga", 0.1163, 0.75, 0.9091], ["Ga", 0.0562, 0.1045, 0.8159], ["Ba", 0.4986, 0.1813, 0.7775], ["O", 0.2161, 0.5218, 0.9662], ["O", 0.3117, 0.8353, 0.6779], ["O", 0.445, 0.8655, 0.737], ["O", 0.4597, 0.7051, 0.6188], ["O", 0.5326, 0.0051, 0.4333], ["Ga", 0.563, 0.0767, 0.6289], ["Ga", 0.4619, 0.3618, 0.6191], ["Ga", 0.4635, 0.4792, 0.7297], ["Ga", 0.7699, 0.0269, 0.7974], ["O", 0.7044, 0.9985, 0.9616], ["O", 0.4136, 0.7873, 0.9623], ["Ba", 0.7909, 0.4049, 0.463], ["O", 0.3498, 0.1094, 0.7167], ["O", 0.5459, 0.5056, 0.4293], ["Ga", 0.3611, 0.7173, 0.725], ["Ba", 0.2162, 0.0854, 0.5674], ["O", 0.5785, 0.7186, 0.8014], ["Ba", 0.7244, 0.3115, 0.6826], ["O", 0.224, 0.8753, 0.8988], ["O", 0.4601, 0.8722, 0.5657], ["O", 0.1383, 0.2072, 0.695], ["O", 0.6068, 0.4059, 0.5284], ["O", 0.3381, 0.264, 0.6376], ["Ga", 0.1853, 0.0922, 0.7332], ["Ga", 0.3229, 0.9207, 0.8504], ["Ga", 0.0072, 0.1637, 0.6615], ["O", 0.9706, 0.2147, 0.4819], ["Ga", 0.105, 0.1362, 0.4609], ["O", 0.3293, 0.3766, 0.7211], ["O", 0.1134, 0.1484, 0.9871], ["O", 0.1912, 0.0128, 0.8293], ["O", 0.2839, 0.0287, 0.9593], ["Ba", 0.1551, 0.4807, 0.5474], ["O", 0.6212, 0.781, 0.8811], ["O", 0.7072, 0.2183, 0.4229], ["O", 0.2021, 0.3688, 0.8892], ["O", 0.015, 0.301, 0.5652], ["O", 0.2027, 0.6079, 0.8994], ["O", 0.2051, 0.2144, 0.4251], ["Ga", 0.8171, 0.6721, 0.6119], ["Ba", 0.5005, 0.7181, 0.455], ["Ga", 0.6457, 0.2563, 0.557], ["O", 0.8258, 0.6281, 0.8293], ["O", 0.8778, 0.3596, 0.0011], ["O", 0.8631, 0.5482, 0.5164], ["O", 0.3222, 0.4011, 0.5075], ["O", 0.0145, 0.8129, 0.6693], ["O", 0.5859, 0.38, 0.7456], ["O", 0.4129, 0.9945, 0.6351], ["Ba", 0.7807, 0.7288, 0.9359], ["O", 0.5207, 0.1382, 0.5401], ["Ba", 0.7517, 0.4232, 0.7986], ["O", 0.0935, 0.541, 0.8247], ["Ga", 0.9154, 0.3829, 0.6008], ["O", 0.3135, 0.7767, 0.8224], ["Ga", 0.7411, 0.5101, 0.5481], ["Ba", 0.1248, 0.4544, 0.7509], ["Ga", 0.3026, 0.2563, 0.6861], ["Ga", 0.1487, 0.8221, 0.6985], ["O", 0.3853, 0.3775, 0.9869], ["O", 0.6597, 0.0953, 0.8852], ["Ga", 0.428, 0.9743, 0.6912], ["O", 0.3934, 0.4531, 0.5824], ["O", 0.8793, 0.876, 0.9895], ["O", 0.9018, 0.3407, 0.7486], ["O", 0.7108, 0.9108, 0.5285], ["Ba", 0.4414, 0.5449, 0.928], ["O", 0.556, 0.4511, 0.6528], ["O", 0.8795, 0.8736, 0.3985], ["O", 0.4785, 0.623, 0.6998], ["O", 0.8237, 0.213, 0.9231], ["O", 0.3755, 0.3602, 0.4005], ["Ga", 0.6759, 0.1416, 0.937], ["O", 0.6719, 0.9669, 0.7586]]}, "definitions": "The barrier for holes is the channel's valence edge less the insulator's, and that for electrons is the insulator's conduction edge less the channel's. By our own rule, the glass's valence edge passes over one filled level for every 20 anions, which in oxides usually puts it 0.2 to 0.7 eV under the highest, and with nitrogen can put it further. Its conduction edge passes over up to as many empty levels that are spread over fewer than ten atoms.", "run_times": ["r²SCAN and HSE06 on the channel's crystal in our DFT code (8 atoms): 26 s on 16 vCPUs (Intel Xeon).", "melt, quench and vibrations of the glass with PET-MAD, 6 runs (113 atoms): 2,467 to 2,678 s each on 4 vCPUs (AMD EPYC).", "r²SCAN relaxation of the glass in our DFT code, 6 runs (113 atoms): 236 to 598 s each on 16 vCPUs (AMD EPYC, Intel Xeon).", "levels of the glass in our DFT code, once with HSE06 and twice with dielectric-dependent PBE0, 6 runs (113 atoms): 511 to 1,018 s each on 16 vCPUs (AMD EPYC, Intel Xeon).", "melt and quench of the insulator on the channel with PET-MAD, 10 runs (231 atoms): 974 to 4,898 s each on 16 vCPUs (AMD EPYC, Intel Xeon).", "r²SCAN relaxation of the stack in our DFT code, 10 runs (231 atoms): 194 to 571 s each on 16 vCPUs (AMD EPYC, Intel Xeon)."]}